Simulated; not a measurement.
{"formula": "CaErInCl6", "space_group": "P-31c", "property": "relaxed structure and formation energy", "method": {"name": "r²SCAN+rVV10", "program": "our DFT code"}, "notes": ["A learned potential took the relaxation's first steps, and DFT finished it. No distortion of lower symmetry was looked for, except any that an order of spins or orbitals brings, so the crystal may be unstable against one.", "The hull is built from a list of measured and predicted phases of these elements, in the same method. Most of those were relaxed by a learned potential and then loosely by DFT, which in a few left the potential's cell as it was.", "Through its 6 Cl, Ca shares edges with 3 Er, and corners with 6 In. Through its 6 Cl, Er shares edges with 3 Ca, and corners with 6 In. Through its 6 Cl, In shares corners with 6 Ca and 6 Er.", "Our list of phases has no other structure of this formula, so none was compared.", "Er is calculated as trivalent, with its 4f electrons held in the core, so their moment and levels are left out. Its PAW file is pslibrary's, regenerated with an added f projector that was set by agreement with VASP.", "Holding 4f in the core leaves false steps in formation energy from one lanthanide to the next. The energy above the hull mostly cancels these steps. A frozen 4f shell overstates the lanthanides' contraction. In our r²SCAN tests against measured cells, insulators' volumes were typically 2% too large with Pr or Nd and 1 to 2% too small with Dy to Tm, against 0.5% too large with Y, La or Lu.", "The gap in r²SCAN+rVV10 is usually too narrow, but the 4f levels that are left out, above all Pr's and Tb's, can really lie inside a wide gap, and make the real one narrower still."], "structure": {"cell": {"a": 7.004, "c": 12.928}, "sites": [["Ca", "2c", "1/3", "2/3", 0.25], ["Er", "2d", "2/3", "1/3", 0.25], ["In", "2b", 0, 0, 0], ["Cl", "12i", 0.0124, 0.3805, 0.6338]], "relaxed_in": "r²SCAN+rVV10", "before_relaxation": {"source": "a calculated one from the Alexandria database", "space_group": "P-31c", "cell": {"a": 7.078, "c": 13.73}, "sites": [["Ca", "2c", "1/3", "2/3", 0.25], ["Er", "2d", "2/3", "1/3", 0.25], ["In", "2b", 0, 0, 0], ["Cl", "12i", 0.0133, 0.3771, 0.6408]]}}, "values": {"formation_energy_eV_per_atom": -2.342, "energy_above_hull_meV_per_atom": 29, "band_gap_eV": 3.88, "gap_is_direct": false, "least_direct_gap_eV": 4.08, "density_g_per_cm3": 3.23, "volume_Å3_per_atom": 30.52, "magnetic_order_without_4f_moments": "none", "dimensions_of_bonding": 3, "is_polar": false, "nearest_neighbours_Å": {"Er–Cl": 2.61, "Ca–Cl": 2.73, "In–Cl": 3.14}, "neighbours": {"Ca": "6 Cl at 2.73 Å [CaCl₆ octahedron, angles 79 to 97°]", "Er": "6 Cl at 2.61 Å [ErCl₆ octahedron, angles 84 to 97°]", "In": "6 Cl at 3.14 Å [InCl₆ octahedron]", "Cl": "1 Er at 2.61 Å, 1 Ca at 2.73 Å and 1 In at 3.14 Å"}, "lowest_mixture_of_other_formulas": [{"formula": "Er2InCl7", "space_group": "Pnma", "share_of_atoms": 0.37, "formation_energy_eV_per_atom": -2.376, "structure_is_by_analogy": true}, {"formula": "CaCl2", "space_group": "Pbca", "share_of_atoms": 0.333, "formation_energy_eV_per_atom": -2.808, "structure_is_by_analogy": true}, {"formula": "ErIn2Cl5", "space_group": "Pnma", "share_of_atoms": 0.296, "formation_energy_eV_per_atom": -1.874, "structure_is_by_analogy": true}], "energy_above_that_mixture_meV_per_atom": 29}, "notes_on_the_results": {"notes": ["The formation energy is relative to fcc Ca, hcp Er (taken without spin, though weak 5d moments would lower that metal by about 20 meV per atom in r²SCAN with 4f frozen), fcc In and Cl₂ molecules.", "The CaCl₂ in the mixture lies 10 meV per atom below a measured form, which is in space group Pnnm (COD 1011280).", "The relaxed crystal is itself among the listed phases, one from Alexandria.", "No moments survive from a start with parallel spins.", "The band gap is indirect, from Γ to M. The least direct gap lies at Γ."], "on_the_method": {"known_error": "On compounds with a large volume per atom in our tests, it missed measured formation enthalpies by 0.06 eV per atom and volumes by 1.7% on average. Its competing phases and elements may have used any of our builds. Put on one zero, their energies agreed within 0.13 meV per atom in nine of ten, but about one magnetic run in fifty ended in another state."}}, "run_times": {"relaxation_and_ground_state": ["The learned potential PET-OMat, first guess at the structure, which DFT may not use (18 atoms): 9 s on 4 vCPUs (Intel Xeon).", "Our DFT code, r²SCAN+rVV10 single point (18 atoms, 32 k-points, spin-polarised): 9 s on 16 vCPUs (Intel Xeon).", "Our DFT code, r²SCAN+rVV10 relaxation, 2 runs (18 atoms): 12 s (75 k-points, 2 steps) and 14 s (32 k-points, 7 steps) on 16 vCPUs (Intel Xeon).", "Our DFT code, r²SCAN+rVV10 single point with band energies, 2 runs (18 atoms, 32 k-points): 7 s (bands at 9 k-points) and 12 s (bands at 25 k-points) on 16 vCPUs (Intel Xeon).", "Together these used 15 vCPU-minutes."]}}